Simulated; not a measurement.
{"formula": "Fe2Rh5Ir", "space_group": "I4/mmm", "property": "Bader charges", "method": {"name": "r²SCAN, with Bader's analysis of the density", "program": "our DFT code", "known_error": "In our tests on over 100 crystals, our DFT code's and VASP's mean charges of an element differed by 0.01 e in the median, and by about 0.3 e at most, in perchlorates, where our DFT code's match a calculation with all the electrons."}, "notes": ["A Bader charge is not an oxidation state: in a salt it's usually smaller, and in an alloy it also counts how the atoms share the space.", "Our own script averages the atoms' charges, and gives any maximum of the density on a bond between two like atoms of a non-metal or metalloid to those atoms.", "Electrons between the atoms, as in an electride, count as an atom's unless the density has a maximum there.", "The values leave out spin–orbit coupling.", "The remaining notes are on the crystal's structure and ground state.", "r²SCAN puts the magnetic metals Cr, Fe and Co too low in energy beside many of their compounds, so one that has been made can seem unstable, most of all where that element is among its competing phases.", "r²SCAN can give a metal moments that are too large, or that the real one lacks, and can choose the wrong order."], "caution": "The crystal's structure or ground state is in some doubt; see the notes after the results.", "values": {"mean_charges_e": {"Fe": 0.81, "Rh": -0.23, "Ir": -0.49}, "mean_basin_volumes_Å3": {"Fe": 9.7, "Rh": 14.4, "Ir": 16.4}}, "structure": {"cell": {"a": 5.343, "c": 7.571}, "sites": [["Fe", "4c", 0, 0.5, 0], ["Rh", "2a", 0, 0, 0], ["Rh", "8f", 0.25, 0.25, 0.25], ["Ir", "2b", 0, 0, 0.5]], "relaxed_in": "r²SCAN", "starting_structure": "a calculated one from the Alexandria database"}, "ground_state": {"method": "r²SCAN", "program": "our DFT code", "energy_above_hull_meV_per_atom": 32, "magnetic_order": "antiferromagnetic"}, "notes_on_the_results": {"notes": ["The remaining notes are on the crystal's structure and ground state.", "In its magnetic order, a distortion shifts atoms by up to 0.01 Å, which is averaged out in the structure that is given."]}, "run_times": {"this_property": ["Our DFT code, r²SCAN single point with Bader charges (32 atoms, 256 k-points, spin-polarised): 2.9 min on 16 vCPUs (AMD EPYC)."]}}